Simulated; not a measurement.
{"formula": "Nb6MoFe", "space_group": "I4/mmm", "property": "magnetic ordering temperature, exchange couplings and magnons", "method": {"name": "r²SCAN linear response, with a classical Monte Carlo", "program": "The DFT code and UppASD 6.0.2"}, "notes": ["The spins are turned slightly, with all the electrons free to relax, and the energy is mapped on E = −Σ J e·e over pairs of unit vectors, so a positive J favours parallel spins.", "The Curie–Weiss temperature is much rougher than an ordering temperature, and can have the wrong sign where couplings compete.", "A coupling's neighbours are the number of such pairs that an atom of its first site has, on average.", "The remaining notes are on the crystal's structure and ground state.", "r²SCAN puts the magnetic metals Cr, Fe and Co too low in energy beside many of their compounds, so one that has been made can seem unstable, most of all where that element is among its competing phases.", "r²SCAN can give a metal moments that are too large, or that the real one lacks, and can choose the wrong order."], "caution": "Some of these results are doubtful; see the notes after them.", "values": {"neel_temperature_K": 136, "mean_field_temperature_K": 220, "curie_weiss_temperature_K": 163, "model_keeps_the_order": true, "magnon_bandwidth_meV": 113, "fastest_magnon_speed_km_per_s": 16, "mean_spins_by_hirshfeld_partitioning_μB": {"Fe": 2.02}, "chief_couplings": [{"pair": "Fe–Fe", "distance_Å": 4.55, "neighbours": 4, "spins": "opposed", "J_meV": -0.7}, {"pair": "Fe–Fe", "distance_Å": 6.43, "neighbours": 4, "spins": "parallel", "J_meV": 13.2}, {"pair": "Fe–Fe", "distance_Å": 7.27, "neighbours": 8, "spins": "half opposed", "J_meV": 1.0}, {"pair": "Fe–Fe", "distance_Å": 9.71, "neighbours": 16, "spins": "half opposed", "J_meV": -1.0}, {"pair": "Fe–Fe", "distance_Å": 11.64, "neighbours": 4, "spins": "opposed", "J_meV": 0.8}, {"pair": "Fe–Fe", "distance_Å": 11.64, "neighbours": 4, "spins": "parallel", "J_meV": 0.4}]}, "structure": {"cell": {"a": 4.55, "c": 13.03}, "sites": [["Nb", "4e", 0, 0, 0.2489], ["Nb", "8g", 0, 0.5, 0.1197], ["Mo", "2a", 0, 0, 0], ["Fe", "2b", 0, 0, 0.5]], "relaxed_in": "r²SCAN", "starting_structure": "a calculated one from the Alexandria database"}, "ground_state": {"method": "r²SCAN", "program": "dft", "energy_above_hull_meV_per_atom": 47, "magnetic_order": "antiferromagnetic"}, "notes_on_the_results": {"notes": ["In this calculation it is a metal. The spins of Fe are given the atoms' own moments, by Hirshfeld's partitioning, since the DFT code's figure for the moment that turns with each is much smaller, or of the other sign. The magnons depend on that choice, and are rough.", "All of one atom's couplings add up to: Fe +54.2 meV. In such a sum each counts as positive where it favours this order. The model fades them out between 12 and 24 Å, and each sum is of the faded ones, though the chief couplings are given whole. Pairs that the crystal's symmetry relates have different couplings in this order, which no Heisenberg model on a rigid lattice would give. The couplings are therefore averaged, and then add up to: Fe +56.8 meV. In the model, parallel spins lie 7.3 meV per spin above this order, with the structure held.", "In the model this order is stable against every small turn, so no spiral, canting or other order lies lower. That is for the averaged couplings. With those that were calculated, a small turn lowers this order's energy. But the DFT code, with all the couplings that its k-mesh gives and none faded out, warned that the order is unstable. So it is doubtful that the order holds, though the model keeps it.", "The magnons are from linear spin-wave theory without anisotropy. The long waves' speed in the slowest direction couldn't be settled. The higher magnons would be broadened by the electrons' spin flips.", "The response is on a k-mesh of 384 points, with a smearing of 0.1 eV.", "A metal's distant couplings converge slowly. In our test on 142 metals of up to 16 atoms, by the force theorem, a k-mesh 1.5 times as fine, with the couplings faded out by 36 Å, changed the mean-field temperature by a median 1%. It changed those stiffnesses and magnon speeds that we would give as values by a median 3%, and one in ten by over 14%, and it reversed the order's stability against small turns in 9 of the metals."]}, "run_times": {"this_property": ["r²SCAN single point (16 atoms, 72 k-points, spin-polarised, light settings): 21 s on 4 vCPUs (AMD EPYC).", "r²SCAN single point with exchange couplings (16 atoms, 384 k-points, spin-polarised): 17 min on 16 vCPUs (Intel Xeon).", "UppASD, classical Heisenberg Monte Carlo temperature scan with the model's ground state and spin waves (2 spins and 434 couplings per cell, supercells of some thousands of spins): 4.2 min on 2 vCPUs (AMD EPYC).", "Together these used 4.7 vCPU-hours."]}}